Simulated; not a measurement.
{"formula": "Pu2TcIn", "space_group": "P4/mmm", "property": "optical response and colour of a metal", "method": {"name": "r²SCAN", "program": "dft", "known_error": "In our tests on 21 metals, its reflectance near 633 nm missed the measured one by 4 percentage points in the median, but by 19 to 28 in copper, TiN and AuAl₂, and in an earlier test by 38 in VN."}, "notes": ["The spectrum is that of independent particles, without local fields or spin–orbit coupling. The free electrons' damping isn't calculated, but taken as 0.1 eV. The transitions between bands are smeared by 0.1 eV, and their lifetimes, which would smooth peaks and dips, are left out.", "A reflectance is a flat surface's at normal incidence, and the colour is that of its mirror reflection in daylight. They and ε are means over polarisations. The film is free-standing and has that mean ε, and the sunlight is AM1.5G. The sphere is far smaller than the wavelength, and a value for a range is a mean over photon energy.", "These are the figures of the magnetic order that is given, and can change much with that order. The plasma energy and colour can be far off if the moments are false. Correlation, which makes the electrons of a narrow f band heavier, is left out, so the real plasma energies are probably lower. r²SCAN misplaces the f levels of Pu, so the transitions from or to them are unreliable.", "The lowest plasmon is taken as the first energy at which ε₁ rises through zero with an ε₂ under 2, or under 5 if that zero is sharp. The strongest peak of energy loss can lie far higher. Over 8 eV ε₁ often grazes zero, so the plasmon can be many eV wide, and another zero could have counted. Its energy hasn't been tested against measurement.", "The remaining notes are on the crystal's structure and ground state.", "A partly filled 5f shell has several states in r²SCAN, and a calculation can end in one that is up to 0.1 eV per atom above the lowest, with another gap and another ranking of the magnetic orders. In our tests, r²SCAN's volumes for metals with moments on plutonium ran from 6% too small to 10% too large.", "The ground state's moments on plutonium are the spins alone, without the orbital moments that spin–orbit coupling brings. The real moments on plutonium, and their order, may be quite different, and in many such metals they vanish.", "DFT can miss strong correlation in the 5f bands of plutonium, so the real states at the Fermi level may be quite different.", "r²SCAN can give a metal moments that are too large, or that the real one lacks, and can choose the wrong order."], "values": {"unscreened_plasma_energy_of_free_electrons_eV": 3.46, "least_unscreened_plasma_energy_over_polarisations_eV": 1.46, "polarisation_of_plasmon_and_onset": "across c", "lowest_plasmon_eV": 11.95, "interband_onset_eV": null, "reflectance_percent": {"450 nm": 56, "550 nm": 62, "633 nm": 63, "650 nm": 63}, "permittivity_at_633_nm": {"ε1": -6.6, "ε2": 25}, "interband_ε2": {"0.5 eV": 99, "0.75 eV": 69, "1 eV": 57, "1.25 eV": 49, "1.5 eV": 40, "2 eV": 24, "3 eV": 15, "5 eV": 10}, "plasmonic_quality_−ε1/ε2_at_633_nm": 0.27, "colour_CIELAB": {"L*": 83, "a*": -1, "b*": 5, "C*": 5}, "sunlight_absorbed_by_an_opaque_piece_percent": 35, "daylight_through_a_10_nm_film_percent": 19, "width_of_hyperbolic_range_eV": 0.0, "absorption_of_a_small_sphere_in_water_um2_per_um3": {"400 to 700 nm": 14, "700 to 1350 nm": 3.3}, "mean_interband_ε2_from_800_to_2500_nm": 59}, "structure": {"cell": {"a": 3.196, "c": 8.917}, "sites": [["Pu", "2g", 0, 0, 0.2113], ["Tc", "1c", 0.5, 0.5, 0], ["In", "1d", 0.5, 0.5, 0.5]], "relaxed_in": "r²SCAN", "starting_structure": "a calculated one from the Open Quantum Materials Database"}, "ground_state": {"method": "r²SCAN", "program": "dft", "energy_above_hull_meV_per_atom": 77, "magnetic_order": "antiferromagnetic"}, "notes_on_the_results": {"notes": ["The free electrons' plasma energy is 3.46 eV (4.1 across c and 1.5 along c). The plasmon is given for light polarised across c, where the crystal conducts best. With the transitions between bands, the lowest plasmon lies at 11.95 eV, where that polarisation's ε₁ rises through zero and ε₂, with the free electrons' part, is 0.82.", "For light polarised across c, the ε₂ of the transitions between bands is already over 1 at 0.3 eV, the lowest energy that is looked at, so no onset is given. A clear window, in which it stays under 1 just above the plasmon, is looked for only where the plasmon lies under 5 eV.", "At 633 nm, by axis, ε is −11 + 25i across c and 2.3 + 25i along c. Depending on the polarisation, it reflects 66% across c and 56% along c, a contrast of 11 points by the unrounded values.", "The absorption of a small sphere of it in water has no strong, clear peak between 0.5 and 5 eV, but rises to 54 μm² per μm³ by 5 eV. The sphere's plasmon needs ε₁ near −3.5 and a small ε₂.", "From 0.3 eV, the lowest energy that is looked at, to 1.35 eV, ε₁ is negative for one polarisation and positive for another, and that is the widest of several such stretches. But to count as hyperbolic it has to be larger in size than ε₂ in both, and no such range is 0.05 eV wide. Within that stretch it comes nearest at 0.35 eV, where ε is −71 + 152i across c and 40 + 90i along c."]}, "run_times": {"this_property": ["r²SCAN single point with independent-particle optics (8 atoms, 1,156 k-points, 110 empty bands, k·p interpolation between the k-points, spin-polarised): 44 min on 16 vCPUs (Intel Xeon)."]}}